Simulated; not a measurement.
{"formula": "Dy(OH)2Cl", "space_group": "P2_1/m", "property": "Seebeck coefficient against doping and temperature", "of": {"carriers": "holes"}, "method": {"name": "Boltzmann equation at a constant relaxation time, on HSE06's bands without spin–orbit coupling, as our own script fitted them to its levels and r²SCAN's", "program": "Our DFT code and BoltzTraP2 26.3.1", "known_error": "In our only tests with gaps over 1 eV in r²SCAN, on three oxides and TiCoSb, whose gaps reach 2.2 eV, it fell short of all 14 measured coefficients, typically by a third. Those tests were with spin–orbit coupling."}, "notes": ["BoltzTraP2 interpolated the bands from 215 k-points that symmetry leaves distinct, and misses further points near the edges by about 2 meV.", "Each mass is that of one parabolic band with as many holes and the same conductivity or Seebeck coefficient.", "The values without an axis are for grains of all orientations side by side. In so low a symmetry the axes are the conductivity's principal ones, which are found anew at each doping and temperature.", "While one sign of carrier conducts, the coefficient depends on how the relaxation time changes with energy, and not on its length. The second set of values has scattering in proportion to the density of states, which in doped crystals missed measurements by more, nearly always falling short, and sometimes had the wrong sign.", "Doping only moves the Fermi level in the static crystal's bands, which is crude at 10²¹ per cm³. Phonon drag and polarons are left out, and whether the crystal can be so doped or so heated isn't calculated.", "The remaining notes are on the crystal's structure and ground state.", "Dy is calculated as trivalent, with its 4f electrons held in the core, so their moment and levels are left out. Its PAW file is pslibrary's, regenerated with an added f projector that was set by agreement with VASP.", "The gap in r²SCAN+rVV10 is usually too narrow, but the 4f levels that are left out, above all Pr's and Tb's, can really lie inside a wide gap, and make the real one narrower still."], "caution": "Some of these results are doubtful; see the notes after them.", "structure": {"cell": {"a": 6.092, "b": 3.624, "c": 6.592, "beta": 108.52}, "sites": [["Dy", "2e", 0.2074, 0.25, 0.3814], ["O", "2e", 0.0564, 0.25, 0.6623], ["O", "2e", 0.603, 0.25, 0.4116], ["H", "2e", 0.1633, 0.25, 0.8067], ["H", "2e", 0.6213, 0.25, 0.2711], ["Cl", "2e", 0.7361, 0.25, 0.9328]], "relaxed_in": "r²SCAN+rVV10", "starting_structure": "a measured one from the Crystallography Open Database"}, "values": {"net_doping_per_cm3": [1e+18, 1e+19, 1e+20, 1e+21], "seebeck_coefficient_microvolt_per_K": {"300 K": [593, 396, 209, 78], "600 K": [704, 506, 312, 146], "900 K": [769, 570, 374, 192]}, "seebeck_coefficient_with_scattering_by_density_of_states_microvolt_per_K": {"300 K": [524, 328, 146, 28], "600 K": [627, 429, 236, 78], "900 K": [690, 492, 296, 121]}, "seebeck_coefficient_by_axis_microvolt_per_K": {"best conducting": {"300 K": [584, 387, 199, 68], "600 K": [687, 489, 295, 129], "900 K": [748, 550, 353, 171]}, "second": {"300 K": [624, 427, 240, 104], "600 K": [746, 548, 353, 179], "900 K": [809, 611, 413, 225]}, "third": {"300 K": [606, 409, 221, 74], "600 K": [712, 514, 319, 149], "900 K": [778, 580, 383, 200]}}, "conductivity_over_relaxation_time_1e18_per_ohm_m_s": {"300 K": [0.017, 0.17, 1.6, 12], "600 K": [0.014, 0.14, 1.3, 12], "900 K": [0.012, 0.12, 1.1, 10]}, "conductivity_over_relaxation_time_by_axis_1e18_per_ohm_m_s": {"best conducting": {"300 K": [0.036, 0.36, 3.4, 23], "600 K": [0.026, 0.26, 2.5, 20], "900 K": [0.02, 0.2, 2.0, 17]}, "second": {"300 K": [0.0086, 0.086, 0.87, 9.5], "600 K": [0.0093, 0.093, 0.94, 9.8], "900 K": [0.0096, 0.096, 0.96, 9.8]}, "third": {"300 K": [0.0062, 0.062, 0.61, 5.2], "600 K": [0.0054, 0.054, 0.54, 4.7], "900 K": [0.0048, 0.048, 0.47, 4.4]}}, "fermi_level_below_the_valence_band_top_eV": {"300 K": [-0.11, -0.05, 0.01, 0.13], "600 K": [-0.29, -0.17, -0.05, 0.11], "900 K": [-0.5, -0.32, -0.14, 0.07]}, "conductivity_mass_in_electron_masses": {"300 K": [1.7, 1.7, 1.7, 2.3], "600 K": [2.1, 2.1, 2.1, 2.4], "900 K": [2.4, 2.4, 2.5, 2.7]}, "seebeck_mass_in_electron_masses": {"300 K": [2.2, 2.2, 2.2, 2.7], "600 K": [2.6, 2.6, 2.6, 2.9], "900 K": [2.8, 2.8, 2.8, 3.0]}, "highest_power_factor_over_relaxation_time_1e10_W_per_m_K2_s": {"300 K": 8.2, "600 K": 24, "900 K": 38}, "doping_at_that_power_factor_per_cm3": {"300 K": 3e+20, "600 K": 1e+21, "900 K": 1e+21}, "seebeck_coefficient_at_that_power_factor_microvolt_per_K": {"300 K": 128, "600 K": 146, "900 K": 192}, "gap_of_these_bands_eV": 6.26}, "ground_state": {"method": "r²SCAN+rVV10", "program": "our DFT code", "energy_above_hull_meV_per_atom": 0, "magnetic_order_without_4f_moments": "none"}, "notes_on_the_results": {"notes": ["The bands are r²SCAN's, corrected by a fit to HSE06's own levels at 63 k-points. Near the edges the fit misses a point that is left out of it by about 5 meV, on average.", "The bands have a gap of 6.26 eV, against a gap of 5.32 eV in r²SCAN. The 4f electrons of Dy are held in the core. That leaves out their moments, which would scatter the carriers, and their levels, which may lie in the gap and trap them.", "Within 0.3 eV of their top, the valence bands have maxima at Γ (one valley) and at Γ (one valley, 0.17 eV lower).", "These bands leave out spin–orbit coupling, which our DFT code can't give with the PAW files that we made to hold 4f in the core. It would change the coefficient wherever it splits or moves a band's edge. In VASP's r²SCAN, the bands have a gap of 5.30 eV with it, and a gap of 5.34 eV without.", "The highest power factor is sought among the dopings of 10¹⁷ to 10²¹ per cm³ that give the coefficient the carriers' own sign, and leave the Fermi level within 0.5 eV of the gap. At 600 and 900 K it is still rising at one of those limits."]}, "run_times": {"this_property": ["Our DFT code, r²SCAN single point, 2 runs (12 atoms): 6 s (72 k-points) and 14 s (280 k-points) on 4 vCPUs.", "Our DFT code, r²SCAN single point with band energies, 2 runs (12 atoms, 72 k-points): 6 s (bands at 137 k-points) and 7 s (bands at 130 k-points) on 16 vCPUs (AMD EPYC).", "Our DFT code, r²SCAN single point with band energies, 6 runs (12 atoms, 72 k-points): from 9 s (bands at 5 k-points) to 11 s (bands at 15 k-points) on 4 vCPUs, summing to 61 s.", "Gaussian-process model of a hybrid's correction to the bands, 3 runs: 1 to 2 s each on 4 vCPUs (Intel Xeon), summing to 4 s.", "Our DFT code, HSE06 single point with band energies, 2 runs (12 atoms, 45 k-points, light settings): 72 s (bands at 20 k-points) and 1.8 min (bands at 28 k-points) on 16 vCPUs (AMD EPYC).", "BoltzTraP2, band interpolation and Boltzmann transport (12 atoms, 7 bands, 215 irreducible k-points): 5 s on 4 vCPUs (Intel Xeon).", "BoltzTraP2, band interpolation and search for valleys (12 atoms, 7 bands, 215 irreducible k-points): 3 s on 4 vCPUs (Intel Xeon).", "Together these used 58 vCPU-minutes."]}}